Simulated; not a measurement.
{"formula": "C11H9Cl2N3O5", "space_group": "P-1", "property": "relaxed structure and formation energy", "method": {"name": "r²SCAN+rVV10", "program": "dft", "known_error": "On molecular and organic crystals with hydrogen in our tests, none with a Hubbard U, it put 14 formation energies 0.1 eV per atom below their measured enthalpies, and made volumes 5% too small, on average. Its competing phases and elements may have used any of our builds. Put on one zero, their energies agreed within 0.13 meV per atom in nine of ten, but about one magnetic run in fifty ended in another state."}, "notes": ["The hull is built from a list of measured and predicted phases of these elements, in the same method. Most of those were relaxed by a learned potential and then loosely by DFT, which in a few left the potential's cell as it was.", "The formation energy leaves out zero-point energy, which matters with so much hydrogen, and in our tests those of compounds rich in N–H bonds lay 0.06 to 0.19 eV per atom below their measured enthalpies.", "The cohesive energy is relative to free atoms, and not to free molecules.", "An organic compound can lie far above the hull and still keep, since its bonds change only over high barriers.", "The groups are judged by their atoms' distances, and leave out bonds to metals.", "A label such as C1 counts that element's sites, in the structure's order.", "The formation energy is relative to graphite, H₂ molecules, O₂ molecules, N₂ molecules and Cl₂ molecules.", "Our list of phases has no other structure of this formula, so none was compared.", "In a crystal of molecules, the gap in r²SCAN+rVV10 was typically 35 to 45% narrower than by G₀W₀ in our tests."], "structure": {"cell": {"a": 8.563, "b": 9.128, "c": 9.109, "alpha": 71.13, "beta": 70.46, "gamma": 87.09}, "sites": [["C", "2i", 0.1004, 0.325, 0.3245], ["C", "2i", 0.1416, 0.2079, 0.4626], ["C", "2i", 0.1524, 0.4823, 0.2703], ["C", "2i", 0.1993, 0.753, 0.0918], ["C", "2i", 0.1964, 0.2846, 0.5621], ["C", "2i", 0.2156, 0.1974, 0.7112], ["C", "2i", 0.2371, 0.4427, 0.5016], ["C", "2i", 0.2676, 0.0941, 0.4089], ["C", "2i", 0.2769, 0.2701, 0.7944], ["C", "2i", 0.2944, 0.5151, 0.5889], ["C", "2i", 0.3149, 0.4291, 0.7368], ["H", "2i", 0.0302, 0.1318, 0.5433], ["H", "2i", 0.083, 0.5606, 0.0727], ["H", "2i", 0.1404, 0.803, 0.1894], ["H", "2i", 0.1684, 0.8158, 0.9825], ["H", "2i", 0.1863, 0.0733, 0.7586], ["H", "2i", 0.2285, 0.0393, 0.3356], ["H", "2i", 0.2832, 0.0044, 0.5147], ["H", "2i", 0.3335, 0.7623, 0.0624], ["H", "2i", 0.3611, 0.4858, 0.803], ["O", "2i", 0.0136, 0.6396, 0.8769], ["O", "2i", 0.0207, 0.8726, 0.706], ["O", "2i", 0.2256, 0.5363, 0.354], ["O", "2i", 0.4587, 0.3052, 0.2303], ["O", "2i", 0.4502, 0.9242, 0.7058], ["N", "2i", 0.0194, 0.2696, 0.2441], ["N", "2i", 0.1391, 0.5927, 0.1408], ["N", "2i", 0.4388, 0.1656, 0.303], ["Cl", "2i", 0.3166, 0.1578, 0.9707], ["Cl", "2i", 0.3443, 0.7119, 0.5078]], "relaxed_in": "r²SCAN+rVV10", "before_relaxation": {"source": "a measured one from the Crystallography Open Database", "space_group": "P-1", "cell": {"a": 8.743, "b": 9.273, "c": 9.342, "alpha": 70.02, "beta": 72.61, "gamma": 87.58}, "sites": [["C", "2i", 0.1013, 0.3255, 0.3221], ["C", "2i", 0.1461, 0.2074, 0.4578], ["C", "2i", 0.1512, 0.4812, 0.2682], ["C", "2i", 0.1925, 0.7509, 0.0912], ["C", "2i", 0.2012, 0.2831, 0.5551], ["C", "2i", 0.2207, 0.1981, 0.7021], ["C", "2i", 0.2388, 0.4402, 0.4954], ["C", "2i", 0.2671, 0.0967, 0.4065], ["C", "2i", 0.2779, 0.2707, 0.7847], ["C", "2i", 0.2933, 0.5122, 0.5813], ["C", "2i", 0.3135, 0.4274, 0.7272], ["H", "2i", 0.0474, 0.1446, 0.5288], ["H", "2i", 0.0861, 0.5669, 0.0848], ["H", "2i", 0.1416, 0.7922, 0.1737], ["H", "2i", 0.1675, 0.8091, 0.9951], ["H", "2i", 0.1954, 0.0925, 0.745], ["H", "2i", 0.2241, 0.0476, 0.349], ["H", "2i", 0.2777, 0.0169, 0.5017], ["H", "2i", 0.3068, 0.7567, 0.0713], ["H", "2i", 0.3502, 0.4747, 0.785], ["O", "2i", 0.0195, 0.6368, 0.872], ["O", "2i", 0.0222, 0.8689, 0.7055], ["O", "2i", 0.2262, 0.5345, 0.3492], ["O", "2i", 0.45, 0.308, 0.2356], ["O", "2i", 0.4625, 0.9172, 0.7075], ["N", "2i", 0.0175, 0.2719, 0.2458], ["N", "2i", 0.1347, 0.591, 0.1419], ["N", "2i", 0.4303, 0.1687, 0.3039], ["Cl", "2i", 0.3118, 0.1606, 0.9635], ["Cl", "2i", 0.3397, 0.7085, 0.5006]]}}, "values": {"formation_energy_eV_per_atom": -0.177, "energy_above_hull_meV_per_atom": 477, "cohesive_energy_eV_per_atom": 4.75, "band_gap_eV": 2.52, "gap_is_direct": true, "least_direct_gap_eV": 2.52, "density_g_per_cm3": 1.75, "volume_Å3_per_atom": 10.56, "magnetic_order": "none", "covalent_groups_of_non_metals_per_formula_unit": {"C11H9Cl2N3O5": 1}, "dimensions_of_bonding": 0, "is_polar": false, "nearest_neighbours_Å": {"H–N": 1.02, "C–H": 1.08, "O–N": 1.22, "C–N": 1.32, "C–O": 1.35, "C–C": 1.38, "C–Cl": 1.72}, "neighbours": {"C1": "1 N at 1.37 Å and 2 C at 1.40 and 1.50 Å", "C2": "1 H at 1.10 Å and 3 C (2 at 1.50 and 1 at 1.53 Å)", "C3": "1 N at 1.32 Å, 1 O at 1.35 Å and 1 C at 1.40 Å", "C4": "3 H at 1.09 Å and 1 N at 1.45 Å", "C5": "3 C (1 at 1.38, 1 at 1.39 and 1 at 1.50 Å)", "C6 and C11": "1 H at 1.08 Å and 2 C at 1.38 to 1.39 Å (C–C–C 118 to 119°)", "C7": "1 O at 1.37 Å and 2 C at 1.38 and 1.39 Å", "C8": "2 H at 1.09 Å (109° apart), 1 N at 1.50 Å and 1 C at 1.53 Å (N–C–C 115°)", "C9 and C10": "2 C at 1.38 to 1.39 Å (120 to 122° apart) and 1 Cl at 1.72 to 1.73 Å", "H1, H3, H4, H5, H6, H7, H8 and H9": "1 C at 1.08 to 1.10 Å", "H2": "1 N at 1.02 Å, facing 1 O at 1.90 Å (N–H···O 126°)", "O1, O2, O4 and O5": "1 N at 1.22 to 1.26 Å", "O3": "2 C at 1.35 and 1.37 Å (121° apart)", "N1 and N3": "2 O at 1.22 to 1.26 Å and 1 C at 1.37 to 1.50 Å", "N2": "1 H at 1.02 Å and 2 C at 1.32 and 1.45 Å (C–N–C 124°)", "Cl1 and Cl2": "1 C at 1.72 to 1.73 Å"}, "lowest_mixture_of_other_formulas": [{"formula": "NH4Cl", "space_group": "P-43m", "share_of_atoms": 0.4, "formation_energy_eV_per_atom": -0.706, "structure_is_from": "the Materials Project"}, {"formula": "C", "share_of_atoms": 0.267}, {"formula": "CO2", "space_group": "Pa-3", "share_of_atoms": 0.2, "formation_energy_eV_per_atom": -1.384, "structure_is_from": "the Materials Project"}, {"formula": "C3H3O3N3", "space_group": "C2/c", "share_of_atoms": 0.133, "formation_energy_eV_per_atom": -0.711, "structure_is_from": "the Materials Project"}], "energy_above_that_mixture_meV_per_atom": 477}, "measured": ["Measured at an unlisted temperature: a = 8.743 Å, b = 9.273 Å, c = 9.342 Å, α = 70.02°, β = 72.61° and γ = 87.58° (Muthukumaran et al., Acta Crystallographica E, 2011; COD 2229897). The relaxed volume is 6.5% smaller. In the measured cell, the relaxed fractional coordinates put every atom but H within 0.13 Å of its measured place, and every H within 0.27 Å. A measured place of H is often rough, above all where it was found with X-rays, which hardly see H and put it too near the atom that it is bonded to."], "notes_on_the_results": {"notes": ["DFT reaches this structure both by itself and after a learned potential has taken the relaxation's first steps. No distortion of lower symmetry was looked for, except any that an order of spins or orbitals brings, so the crystal may be unstable against one.", "Its volume ends 7% smaller than in the measured structure from which it began. The calculation leaves out thermal and zero-point expansion.", "The strongest bonds, judged by their lengths, form separate C₁₁H₉O₅N₃Cl₂ groups, and the shortest contact between those is H–O at 1.97 Å. Between atoms other than H it is O–O at 2.75 Å.", "No moments survive from a start with parallel spins.", "The band gap is direct, at the zone-boundary point k = (0, 0.5, 0.5). The valence bands are as high at a point near k = (0.26, 0.49, 0.21), to within 0.01 eV. The conduction bands are as low at Γ, to within 0.01 eV. Here k is in the reciprocal axes of the conventional cell."]}, "run_times": {"relaxation_and_ground_state": ["The learned potential PET-MAD, first guess at the structure, which DFT may not use (60 atoms): 64 s on 4 vCPUs (AMD EPYC).", "r²SCAN+rVV10 single point, 2 runs (60 atoms, 18 k-points, spin-polarised): 10 to 33 s each on 16 vCPUs (AMD EPYC).", "r²SCAN+rVV10 relaxation, 5 runs (60 atoms): from 10 s (18 k-points, 2 steps) to 52 s (12 k-points, 6 steps) on 16 vCPUs, summing to 2.8 min.", "r²SCAN+rVV10 single point with band energies, 2 runs (60 atoms, 18 k-points): 16 s (bands at 70 k-points) and 20 s (bands at 31 k-points) on 16 vCPUs (AMD EPYC).", "Together these used 70 vCPU-minutes."]}}